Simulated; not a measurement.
{"material": "amorphous SiO₂/largely crystalline HfO₂ with an oxide layer of 75% Ti and 25% Eu", "family": "dipole layers between amorphous silica and largely crystalline hafnia", "design": {"dopant": "Eu", "codopant": "Ti", "share": 75}, "added_cations_1e14_per_cm2": {"Eu": 1.81, "Ti": 5.44}, "method": "Learned potentials made this structure. NEP89 quenched the two films, and PET-MAD relaxed them, and then, with every mass set to 25 u, melted the middle of the stack at 5000 K, held it at 3200 K for 4.5 ps, cooled it to 1400 K in 9 ps and then to 100 K, and relaxed it. r²SCAN in VASP at 420 eV (PAW, Γ point, dipole correction) then relaxed it for up to 12 steps, towards 0.12 eV/Å. Atoms tagged 0 stayed where the potentials put them, and those tagged 2 moved as one body. A threshold shift is the vacuum step of a blank, which is the same stack with a layer of HfO₂, less this stack's. The learned potential is poor for open 4f shells, so it melted Y in place of Eu, and only the DFT relaxation tells the two apart. There Eu is trivalent, with its 4f electrons held in the core, so their levels are left out of the gap. Our DFT code has no PAW file of Eu, Gd or Yb with 4f in the core, so VASP calculated these cells. The undoped ones are our DFT code's.", "check_against_measurements": "This method missed its check: for six elements, differences between mean shifts were 0.32 V off, where 0.25 was allowed and predicting no change gives 0.44. That supports a large change's direction, and not its size. The other quantities are unchecked. No measured shift was compared for Eu. Measured with Ti alone, in other stacks: about +0.25 V for 1 nm of its oxide (Maeng et al., Applied Physics Letters 96, 082905, 2010).", "limits": "There is no silicon channel, gate metal or fixed charge, and the layer was put at the interface by hand. The potentials have no explicit long-range electrostatics. PET-MAD's energies favour large dipoles more than r²SCAN's do, so it probably exaggerates differences between layers. The slab's free faces can set its gap. The melt's height is fixed by an assumed volume for each oxide, which the added thickness mostly repeats.", "note": "This is one small glass. Its step scatters from glass to glass by 0.6 to 1.2 V, depending on the layer, so only the mean of many is a prediction. A state's shares are of its weight inside VASP's PAW spheres, and another division would give other shares.", "zero_of_the_shifts": "The blank only adds HfO₂ to HfO₂, which should shift nothing, yet its vacuum step lies 0.26 ± 0.05 V from that of the stack with no layer, for an unknown cause. So the zero of these shifts is unsure by about that much, and those from the blank were mostly more negative than the measured ones. This layer's mean shift is negative from the blank and positive from the stack with no layer, so the calculation doesn't show which way it moves a threshold.", "threshold_shift_of_all_cells_V": {"mean": -0.197, "standard_error": 0.057, "cells": 125, "mean_from_the_stack_with_no_layer": 0.061}, "r2SCAN": {"vacuum_step_hafnia_less_silica_eV": -1.23, "slab_gap_eV": 3.017, "highest_filled_state_shares": {"O": 0.91, "Si": 0.01, "Hf": 0.0, "Ti": 0.01, "Eu": 0.07}, "lowest_empty_state_shares": {"O": 0.08, "Si": 0.0, "Hf": 0.01, "Ti": 0.9, "Eu": 0.0}, "threshold_shift_V": 0.264, "largest_force_left_eV_per_angstrom": 0.121, "dopants": {"Eu": {"effective_coordination_number": 5.75, "oxygen_bond_angstrom": 2.282, "share_of_its_oxygens_on_Si": 0.31, "share_of_its_oxygens_on_Hf": 0.77}, "Ti": {"effective_coordination_number": 3.97, "oxygen_bond_angstrom": 1.854, "share_of_its_oxygens_on_Si": 0.47, "share_of_its_oxygens_on_Hf": 0.32}}, "Si_O_Si_bridges": 40, "oxygens_on_one_Si": 16, "O_O_bonds": 0}, "HSE06_on_that_structure": {"slab_gap_eV": 4.28}, "structure_from_the_learned_potentials": {"cell_angstrom": [10.5, 10.5, 29.0], "elements": "O Si Si Si O O O Si O O O O O O O Si O O Si Si O O Si O O Si O O Si O Si O Si O Si O O O Si O O O O O Si Si O O O Si O O O O Si O O Si O O O O O Si O Si O Si Si Si O O O O Hf O O O Hf Hf O Hf O Hf Hf O O Hf O O O O Hf O O O O Hf Hf O O O Hf O O Hf O O O O Hf O Hf Hf O O Hf Hf Hf O O O O O O O O O Hf O O Hf Hf Hf Hf O O O O Hf O O O O O O O Ti Ti O O O O O O O Ti Eu O Ti Ti O Ti O O Eu O", "tags": "00010101100101010011101101110001011110000001000010010101011110101100010112121211111222221212111212222222112122211212121121221211112122121122211111111111111111111111111", "positions_angstrom": [[7.743, 0.365, 5.561], [9.655, 6.299, 8.18], [7.18, 1.645, 6.436], [5.426, 6.203, 10.989], [1.966, 5.513, 5.763], [2.733, 3.921, 9.727], [10.245, 7.582, 7.395], [2.597, 9.372, 10.32], [4.108, 9.658, 10.911], [6.762, 8.245, 5.366], [7.498, 1.3, 8.014], [9.637, 0.644, 10.35], [8.402, 5.485, 7.529], [7.134, 0.812, 15.88], [0.429, 5.288, 8.101], [2.021, 0.528, 18.536], [3.124, 0.401, 6.787], [3.268, 7.054, 7.525], [9.23, 7.069, 13.78], [3.618, 2.258, 13.597], [4.375, 6.68, 12.101], [9.973, 4.476, 5.81], [2.994, 7.458, 12.374], [7.569, 2.28, 10.717], [5.882, 6.712, 7.354], [8.419, 6.61, 11.032], [6.119, 8.937, 13.354], [7.252, 10.227, 10.151], [1.796, 0.036, 7.657], [5.55, 1.588, 6.237], [4.544, 6.226, 8.112], [1.626, 0.042, 10.894], [3.195, 3.532, 8.204], [9.219, 6.803, 9.648], [2.093, 3.521, 11.163], [7.203, 7.774, 16.253], [8.454, 2.42, 17.925], [1.057, 1.199, 8.552], [6.973, 10.341, 8.563], [4.412, 6.795, 5.227], [4.245, 4.676, 7.73], [9.366, 8.758, 5.375], [4.045, 2.17, 8.312], [3.186, 2.818, 12.113], [7.913, 9.271, 5.956], [8.308, 4.665, 6.132], [7.144, 5.593, 5.328], [2.264, 9.379, 8.703], [4.733, 1.067, 13.248], [2.872, 6.86, 5.948], [5.365, 10.351, 8.205], [4.624, 6.521, 9.653], [7.734, 9.245, 7.604], [2.203, 7.929, 11.043], [6.051, 6.814, 5.742], [0.832, 2.542, 10.856], [7.751, 3.126, 6.106], [8.176, 0.784, 11.013], [9.962, 0.674, 15.051], [2.218, 6.609, 13.562], [9.058, 7.514, 12.212], [1.903, 3.441, 7.192], [5.728, 4.618, 11.166], [0.908, 4.65, 6.669], [10.244, 5.805, 13.759], [1.234, 5.239, 13.52], [0.64, 10.018, 6.686], [0.274, 8.526, 6.195], [4.538, 0.976, 7.355], [0.659, 1.111, 10.145], [1.712, 7.989, 5.557], [8.135, 0.613, 12.61], [4.967, 6.302, 14.742], [2.16, 5.799, 21.952], [9.82, 2.384, 19.504], [10.133, 2.304, 21.745], [9.092, 3.252, 15.167], [2.161, 9.3, 21.954], [4.727, 2.412, 19.65], [4.784, 5.829, 19.745], [3.44, 3.802, 16.944], [9.966, 5.861, 19.574], [4.648, 8.639, 15.712], [3.626, 9.298, 23.352], [6.291, 0.555, 22.25], [7.406, 2.306, 21.953], [4.878, 5.804, 21.768], [6.291, 7.553, 22.25], [6.254, 9.343, 18.28], [4.921, 0.552, 23.725], [2.906, 1.878, 18.861], [7.736, 4.055, 23.769], [9.8, 9.352, 19.551], [6.091, 4.044, 20.093], [0.788, 3.996, 20.142], [7.403, 9.305, 21.955], [0.393, 8.794, 18.014], [3.626, 2.298, 23.352], [8.883, 2.303, 23.333], [10.175, 7.554, 23.699], [7.735, 0.556, 23.768], [10.132, 5.803, 21.745], [3.625, 5.798, 23.35], [4.878, 9.304, 21.769], [0.738, 7.51, 20.151], [4.823, 9.203, 19.656], [2.478, 7.548, 23.768], [8.689, 0.599, 19.703], [2.478, 4.048, 23.768], [4.922, 7.55, 23.725], [1.046, 0.549, 22.233], [1.779, 8.412, 15.907], [10.483, 9.5, 16.157], [1.046, 4.048, 22.23], [3.07, 9.792, 18.747], [2.478, 0.548, 23.773], [7.298, 4.057, 18.328], [8.883, 5.802, 23.332], [2.012, 3.981, 18.411], [5.953, 2.338, 18.134], [10.176, 4.05, 23.701], [8.512, 5.732, 17.967], [10.174, 0.553, 23.7], [4.922, 4.052, 23.726], [6.103, 7.525, 20.123], [4.879, 2.305, 21.769], [5.566, 0.585, 20.126], [3.662, 7.423, 19.549], [7.354, 0.633, 17.868], [3.56, 4.24, 19.714], [2.161, 2.297, 21.954], [7.245, 7.405, 18.177], [1.046, 7.55, 22.23], [8.882, 9.303, 23.333], [8.231, 1.435, 14.446], [7.405, 5.804, 21.953], [3.279, 6.306, 16.563], [9.65, 8.251, 14.767], [7.736, 7.553, 23.767], [6.291, 4.054, 22.251], [10.131, 9.303, 21.745], [8.851, 9.806, 17.484], [0.862, 0.52, 19.777], [8.754, 4.079, 19.829], [4.354, 3.522, 14.387], [3.355, 8.74, 13.336], [5.925, 5.808, 18.118], [4.512, 4.665, 15.778], [7.793, 4.472, 14.829], [1.544, 4.206, 14.656], [2.441, 1.595, 14.419], [1.349, 0.498, 17.055], [0.526, 2.801, 17.864], [0.943, 5.675, 18.174], [8.724, 7.661, 19.574], [6.527, 4.287, 16.1], [6.056, 7.796, 14.904], [2.072, 7.567, 18.109], [1.469, 4.794, 11.963], [7.226, 3.749, 11.656], [3.245, 7.57, 15.26], [7.831, 6.266, 14.211], [4.739, 9.852, 12.683], [6.838, 6.989, 10.933], [7.243, 3.299, 13.465], [0.874, 2.344, 15.633], [8.476, 5.008, 11.395]]}, "structure_after_r2SCAN": {"cell_angstrom": [10.5, 10.5, 29.0], "elements": "O Si Si Si O O O Si O O O O O O O Si O O Si Si O O Si O O Si O O Si O Si O Si O Si O O O Si O O O O O Si Si O O O Si O O O O Si O O Si O O O O O Si O Si O Si Si Si O O O O Hf O O O Hf Hf O Hf O Hf Hf O O Hf O O O O Hf O O O O Hf Hf O O O Hf O O Hf O O O O Hf O Hf Hf O O Hf Hf Hf O O O O O O O O O Hf O O Hf Hf Hf Hf O O O O Hf O O O O O O O Ti Ti O O O O O O O Ti Eu O Ti Ti O Ti O O Eu O", "tags": "00010101100101010011101101110001011110000001000010010101011110101100010112121211111222221212111212222222112122211212121121221211112122121122211111111111111111111111111", "positions_angstrom": [[7.743, 0.365, 5.561], [9.655, 6.299, 8.18], [7.18, 1.645, 6.436], [5.436, 6.214, 10.98], [1.966, 5.513, 5.763], [2.718, 3.942, 9.701], [10.245, 7.582, 7.395], [2.597, 9.386, 10.306], [4.119, 9.649, 10.863], [6.762, 8.245, 5.366], [7.498, 1.3, 8.014], [9.643, 0.627, 10.334], [8.402, 5.485, 7.529], [7.108, 0.81, 15.789], [0.429, 5.288, 8.101], [1.966, 0.491, 18.467], [3.124, 0.401, 6.787], [3.268, 7.054, 7.525], [9.226, 7.075, 13.756], [3.68, 2.253, 13.502], [4.395, 6.728, 12.082], [9.973, 4.476, 5.81], [3.008, 7.498, 12.326], [7.59, 2.274, 10.67], [5.882, 6.712, 7.354], [8.424, 6.6, 11.028], [6.142, 8.914, 13.291], [7.249, 10.216, 10.148], [1.796, 0.036, 7.657], [5.55, 1.588, 6.237], [4.544, 6.226, 8.112], [1.644, 0.065, 10.889], [3.195, 3.532, 8.204], [9.22, 6.794, 9.644], [2.072, 3.549, 11.128], [7.193, 7.764, 16.188], [8.364, 2.382, 17.85], [1.057, 1.199, 8.552], [6.973, 10.341, 8.563], [4.412, 6.795, 5.227], [4.245, 4.676, 7.73], [9.366, 8.758, 5.375], [4.045, 2.17, 8.312], [3.184, 2.864, 12.064], [7.913, 9.271, 5.956], [8.308, 4.665, 6.132], [7.144, 5.593, 5.328], [2.264, 9.379, 8.703], [4.832, 1.116, 13.103], [2.872, 6.86, 5.948], [5.365, 10.351, 8.205], [4.635, 6.535, 9.645], [7.734, 9.245, 7.604], [2.19, 7.946, 11.012], [6.051, 6.814, 5.742], [0.818, 2.552, 10.85], [7.751, 3.126, 6.106], [8.181, 0.778, 10.994], [9.96, 0.688, 14.965], [2.226, 6.64, 13.492], [9.079, 7.516, 12.188], [1.903, 3.441, 7.192], [5.709, 4.626, 11.164], [0.908, 4.65, 6.669], [10.263, 5.83, 13.752], [1.241, 5.281, 13.43], [0.64, 10.018, 6.686], [0.274, 8.526, 6.195], [4.538, 0.976, 7.355], [0.657, 1.116, 10.143], [1.712, 7.989, 5.557], [8.138, 0.61, 12.587], [4.979, 6.254, 14.681], [2.055, 5.75, 21.831], [9.723, 2.339, 19.413], [10.028, 2.255, 21.624], [9.082, 3.259, 15.116], [2.056, 9.25, 21.834], [4.657, 2.373, 19.544], [4.721, 5.786, 19.639], [3.239, 3.748, 16.79], [9.864, 5.817, 19.464], [4.644, 8.626, 15.643], [3.522, 9.249, 23.231], [6.186, 0.506, 22.129], [7.301, 2.257, 21.832], [4.774, 5.755, 21.647], [6.186, 7.504, 22.13], [6.213, 9.297, 18.19], [4.817, 0.503, 23.604], [2.831, 1.852, 18.8], [7.632, 4.006, 23.648], [9.714, 9.336, 19.444], [6.008, 4.003, 19.986], [0.697, 3.946, 20.051], [7.299, 9.256, 21.834], [0.327, 8.799, 17.923], [3.522, 2.249, 23.231], [8.778, 2.254, 23.212], [10.071, 7.504, 23.579], [7.63, 0.507, 23.647], [10.027, 5.753, 21.624], [3.521, 5.749, 23.229], [4.773, 9.255, 21.648], [0.641, 7.436, 20.041], [4.77, 9.168, 19.552], [2.374, 7.499, 23.648], [8.598, 0.561, 19.62], [2.374, 3.999, 23.647], [4.817, 7.501, 23.604], [0.942, 0.499, 22.112], [1.75, 8.428, 15.81], [10.443, 9.533, 16.094], [0.942, 3.999, 22.109], [3.022, 9.769, 18.709], [2.373, 0.499, 23.652], [7.223, 4.006, 18.23], [8.778, 5.753, 23.212], [1.905, 3.908, 18.351], [5.864, 2.305, 18.025], [10.072, 4.001, 23.58], [8.42, 5.686, 17.879], [10.069, 0.504, 23.58], [4.817, 4.003, 23.606], [6.043, 7.469, 20.015], [4.774, 2.256, 21.648], [5.502, 0.548, 20.011], [3.632, 7.389, 19.449], [7.28, 0.603, 17.77], [3.499, 4.215, 19.558], [2.056, 2.248, 21.834], [7.159, 7.349, 18.092], [0.941, 7.5, 22.11], [8.778, 9.254, 23.212], [8.232, 1.453, 14.399], [7.301, 5.755, 21.832], [3.232, 6.26, 16.436], [9.63, 8.261, 14.737], [7.632, 7.504, 23.646], [6.186, 4.005, 22.13], [10.027, 9.254, 21.624], [8.824, 9.861, 17.386], [0.785, 0.472, 19.688], [8.672, 4.044, 19.722], [4.407, 3.503, 14.315], [3.371, 8.777, 13.286], [5.835, 5.76, 17.997], [4.433, 4.646, 15.718], [7.77, 4.464, 14.788], [1.617, 4.204, 14.498], [2.546, 1.53, 14.331], [1.35, 0.452, 16.968], [0.446, 2.704, 17.816], [0.826, 5.582, 18.067], [8.656, 7.64, 19.433], [6.505, 4.242, 16.055], [6.054, 7.756, 14.823], [1.991, 7.493, 18.021], [1.443, 4.854, 11.867], [7.21, 3.731, 11.628], [3.215, 7.593, 15.177], [7.822, 6.271, 14.164], [4.784, 9.868, 12.616], [6.849, 6.993, 10.925], [7.23, 3.269, 13.426], [0.948, 2.343, 15.539], [8.474, 5.002, 11.408]]}, "run_times": ["melt and quench of 2 cells with the learned potential PET-MAD, 64 runs (167 atoms): 2,162 to 5,588 s each on 4 vCPUs (AMD EPYC, Intel Xeon).", "r²SCAN relaxation in VASP, 128 runs (167 atoms): 905 to 18,581 s each on 16 vCPUs (AMD EPYC, Intel Xeon).", "HSE06 single point in VASP, 4 runs (167 atoms): 1,545 to 2,309 s each on 16 vCPUs (AMD EPYC)."]}